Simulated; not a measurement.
{"formula": "Sn", "space_group": "Fd-3m", "property": "relaxed structure and ground state", "method": {"name": "BLYP", "program": "dft", "in_general": "The crystal is relaxed with density functional theory in a plane-wave PAW code, using BLYP, a GGA functional, with spin. DFT starts from a learned potential's guess (PET-MAD or PET-OMat) where that lies near the starting structure, and from the starting structure too where the guess goes far. A few collinear magnetic orders are tried wherever a moment survives, and the relaxation keeps the starting symmetry unless such an order lowers it. All this is at 0 K, for perfectly ordered crystals, without zero-point energy, spin–orbit coupling, a Hubbard U or long-range dispersion forces."}, "notes": ["Formation energy: 0.000 eV per atom, from grey Sn (space group Fd-3m)."], "values": {"volume_Å3_per_atom": 39.48, "density_g_per_cm3": 4.99, "formation_energy_eV_per_atom": 0.0, "band_gap_eV": 0.0, "magnetic_order": "none"}, "structure": {"origin_choice": 2, "cell": {"a": 6.81}, "sites": [["Sn", "8a", 0.125, 0.125, 0.125]], "relaxed_in": "BLYP", "starting_structure": "a measured one from the Crystallography Open Database", "before_relaxation": {"space_group": "Fd-3m", "origin_choice": 2, "cell": {"a": 6.491}, "sites": [["Sn", "8a", 0.125, 0.125, 0.125]]}}, "measured": ["Measured at an unlisted temperature: a = 6.491 Å (Wyckoff, Crystal Structures, volume 1, 1963; COD 9008568). The relaxed volume is 15.5% larger."], "notes_on_the_results": {"notes": ["Relaxed Sn: space group Fd-3m, 2 atoms in the primitive cell, 39.48 Å³ per atom, 4.99 g/cm³", "Neighbours: Sn has 4 Sn at 2.95 Å [tetrahedron].", "Magnetism: no moments survive from a start with parallel spins.", "Band gap (BLYP): none, as the valence and conduction bands overlap, by at least 0.37 eV. The density of states at the Fermi level, averaged over about 0.1 eV, is 0.12 per eV per atom."]}, "run_times": {"this_calculation": ["BLYP single point (2 atoms, 5×5×5 k-mesh, spin-polarised): 1 s on 4 vCPUs (Intel Xeon).", "BLYP relaxation, 2 runs (2 atoms): 6 s (14×14×14 k-mesh, 3 steps) and 8 s (11×11×11 k-mesh, 6 steps) on 4 vCPUs (Intel Xeon).", "BLYP single point with band energies, 3 runs (2 atoms, 8×8×8 k-mesh): from 2 s (bands at 12 k-points) to 5 s (bands at 298 k-points) on 4 vCPUs (Intel Xeon), summing to 10 s.", "Together these used 1.7 vCPU-minutes."]}}